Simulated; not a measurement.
{"formula": "Mn3(P2O7)2", "space_group": "P-1", "property": "Bader charges", "method": {"name": "r²SCAN+U (U = 1.7 eV on Mn), with Bader's analysis of the density", "program": "our DFT code", "known_error": "In our tests on over 100 crystals, our DFT code's and VASP's mean charges of an element differed by 0.01 e in the median, and by about 0.3 e at most, in perchlorates, where our DFT code's match a calculation with all the electrons."}, "notes": ["Sites are numbered by element in the order of the structure's list, and are given only where an element's atoms differ by 0.05 e or more.", "A Bader charge is not an oxidation state: in a salt it's usually smaller, and in an alloy it also counts how the atoms share the space.", "Our own script averages the atoms' charges, and gives any maximum of the density on a bond between two like atoms of a non-metal or metalloid to those atoms.", "The remaining notes are on the crystal's structure and ground state.", "In our tests on oxides, the gap in r²SCAN with a U missed measured ones by 0.5 eV on average, and was about as often too wide as too narrow.", "r²SCAN+U can choose the wrong magnetic order, or give one to a crystal that really has none."], "caution": "The crystal's structure or ground state is in some doubt; see the notes after the results.", "values": {"mean_charges_e": {"Mn": 1.82, "P": 3.89, "O": -1.5}, "charges_of_unlike_sites_e": {"Mn1": 1.63, "Mn2": 1.91, "Mn3": 1.93, "O1": -1.63, "O2": -1.52, "O3": -1.54, "O4": -1.44, "O5": -1.47, "O6": -1.45, "O7": -1.47, "O8": -1.46, "O9": -1.45, "O10": -1.48, "O11": -1.44, "O12": -1.54, "O13": -1.51, "O14": -1.62}, "mean_basin_volumes_Å3": {"Mn": 10.3, "P": 2.8, "O": 15.6}}, "structure": {"cell": {"a": 7.385, "b": 8.265, "c": 9.939, "alpha": 107.7, "beta": 95.75, "gamma": 107.6}, "sites": [["Mn", "2i", 0.1631, 0.1819, 0.2488], ["Mn", "2i", 0.2653, 0.8452, 0.299], ["Mn", "2i", 0.3164, 0.5406, 0.7879], ["P", "2i", 0.1692, 0.8309, 0.9743], ["P", "2i", 0.2411, 0.4435, 0.0736], ["P", "2i", 0.2631, 0.6016, 0.4831], ["P", "2i", 0.3562, 0.1967, 0.567], ["O", "2i", 0.0115, 0.3507, 0.0522], ["O", "2i", 0.1049, 0.9342, 0.8913], ["O", "2i", 0.1488, 0.4069, 0.3956], ["O", "2i", 0.1871, 0.733, 0.4361], ["O", "2i", 0.2227, 0.9373, 0.1402], ["O", "2i", 0.2378, 0.2963, 0.6507], ["O", "2i", 0.2363, 0.0733, 0.4105], ["O", "2i", 0.2847, 0.4221, 0.9249], ["O", "2i", 0.2932, 0.6469, 0.6463], ["O", "2i", 0.2775, 0.6376, 0.1636], ["O", "2i", 0.33, 0.7621, 0.9286], ["O", "2i", 0.3456, 0.353, 0.1508], ["O", "2i", 0.4417, 0.0887, 0.6324], ["O", "2i", 0.4797, 0.6403, 0.4529]], "relaxed_in": "r²SCAN+U (U = 1.7 eV on Mn)", "starting_structure": "a calculated one from the Alexandria database"}, "ground_state": {"method": "r²SCAN+U", "program": "our DFT code", "energy_above_hull_meV_per_atom": 54, "magnetic_order": "antiferromagnetic"}, "notes_on_the_results": {"notes": ["The basins leave out 3% of the cell, where the density is under 0.001 electrons per bohr³.", "The remaining notes are on the crystal's structure and ground state.", "Another structure of this formula, one from the Materials Project in space group P2_1/c, lies 30 meV per atom below the crystal."]}, "run_times": {"this_property": ["Our DFT code, r²SCAN+U single point with Bader charges (84 atoms, 40 k-points, spin-polarised): 5.8 min on 16 vCPUs (Intel Xeon)."]}}